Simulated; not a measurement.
{"formula": "BaTiCuAs2", "space_group": "I-4m2", "property": "electric field gradients and quadrupole couplings", "method": {"name": "r²SCAN", "program": "dft", "known_error": "In our tests on 74 crystals, none a known magnet or with a U, 83 quadrupole couplings lay typically 10% from the measured ones, but small ones can be far off, and in four salts with nearly degenerate d orbitals Fe's Mössbauer splittings were mostly 1.6 to 3 times too large."}, "notes": ["The gradients are for atoms at rest. Vzz is the tensor's principal value of largest size. A coupling is the size of eQVzz/h, for the isotope's tabulated quadrupole moment Q (Stone, IAEA, INDC(NDS)-0833, 2021).", "The gradients are those of the magnetic state, whose order, uneven filling of the orbitals or slight distortion can give a site a gradient or an asymmetry that the structure's symmetry forbids. Where it makes a site's atoms differ, the largest is given. An NQR line leaves out the hyperfine field of that order, which would split it.", "The remaining notes are on the crystal's structure and ground state.", "r²SCAN can give a metal moments that are too large, or that the real one lacks, and can choose the wrong order."], "caution": "Some of these results are doubtful; see the notes after them.", "structure": {"cell": {"a": 4.083, "c": 13.544}, "sites": [["Ba", "2a", 0, 0, 0], ["Ti", "2c", 0, 0.5, 0.25], ["Cu", "2d", 0, 0.5, 0.75], ["As", "4e", 0, 0, 0.3575]], "relaxed_in": "r²SCAN", "starting_structure": "a calculated one from the Alexandria database"}, "values": {"sites": {"Ba": {"Vzz_1e21_V_per_m2": -5.8, "asymmetry": 0.0, "isotope": "137Ba", "quadrupole_coupling_size_MHz": 33.1, "highest_NQR_line_MHz": 16.5}, "Ti": {"Vzz_1e21_V_per_m2": -0.01}, "Cu": {"Vzz_1e21_V_per_m2": 1.5, "asymmetry": 0.0, "Vzz_axis": "along c", "isotope": "63Cu", "quadrupole_coupling_size_MHz": 7.97, "highest_NQR_line_MHz": 3.98}, "As": {"Vzz_1e21_V_per_m2": 10.2, "asymmetry": 0.8, "isotope": "75As", "quadrupole_coupling_size_MHz": 76.5, "highest_NQR_line_MHz": 42.1}}}, "ground_state": {"method": "r²SCAN", "program": "dft", "energy_above_hull_meV_per_atom": 0, "magnetic_order": "ferromagnetic", "kind_of_order_is_decided_in_this_method": false}, "notes_on_the_results": {"notes": ["By Löwdin's projections, Cu's d orbitals hold 9.73 electrons, and dxy + dx²−y² − (dxz + dyz)/2 − dz² is −0.03, with z along the axis of Vzz. These counts move charge from anions to cations, so they compare only between sites with like neighbours, and to about 0.03 electron. A positive imbalance makes Vzz more positive, but uneven p orbitals, which aren't counted, often outweigh it.", "At Ba, Ti and As, a coarser mesh of k-points may change the gradient by up to a quarter, or by 0.04 × 10²¹ V/m² where it is small.", "At Ti the asymmetry comes out as 0.00, and 49Ti's coupling and highest NQR line as 0.067 and 0.014 MHz. Only Vzz is given as a value, and it shows only that the gradient is near zero, since in a metal so small a one may be mostly the k-mesh's noise.", "The remaining notes are on the crystal's structure and ground state.", "The magnetic order is undecided, since the lowest states are too close to rank with confidence."]}, "run_times": {"this_property": ["r²SCAN single point with electric field gradients (5 atoms, 3,456 k-points, spin-polarised): 67 s on 16 vCPUs (AMD EPYC).", "r²SCAN single point with electric field gradients (5 atoms, 1,728 k-points, spin-polarised): 1.7 min on 4 vCPUs (AMD EPYC).", "r²SCAN single point (5 atoms, 784 k-points, spin-polarised): 63 s on 4 vCPUs (AMD EPYC).", "Together these used 29 vCPU-minutes."]}}